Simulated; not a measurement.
{"step": "IrF* → Ir* + F*", "covered_by": "Al*, 16 in the cell, or 15.6 a nm²", "face": "IrAl(110)", "about": "Part of a network of reactions for the thermal atomic layer deposition of IrAl on itself. The slab was cut from the crystal at rev-vdW-DF2's lattice (a = 3.006 Å), and is 6.5 Å thick, with its lowest 50% of atoms held and Al and Ir outermost. In rev-vdW-DF2 it had the lowest surface energy, by only 1 to 3%, of 8 endings of 5 low-index faces that aren't polar, each in its smallest cell, at chemical potentials midway between those of the film's equilibria with its two neighbouring solids. In rev-vdW-DF2's tests of this slab with Cl, CO and an adatom, a finer k-mesh than the energies' moved an energy of adsorption by up to 0.04 eV (2.2%), a wider cell (where the site was the same) by 0.02 eV (1.0%), and more held layers by 0.08 eV (4.1%), where the percentages are of those energies' mean size.", "method": "Plane-wave PAW DFT in our DFT code. rev-vdW-DF2 made the structures and vibrations, from starts that learned potentials proposed, and r²SCAN+rVV10, optB88-vdW and RPBE are single points on those structures. optB88-vdW is close kin to rev-vdW-DF2, so their agreement shows little. RPBE has no dispersion, so it binds large fragments too weakly, to the slab and to each other. A star marks what is adsorbed. Energies are electronic, with no zero-point energy unless they say so. PET-MAD ran with D3 dispersion. The slab is Al32Ir32, with its lowest 32 atoms held, in a cell of 1.02 nm² by 25 Å, with a dipole correction. Its k-mesh is 2×2 shifted for structures and 3×3 for energies, which are extrapolated from a Gaussian smearing of 0.2 eV. Each energy had a search for lower electronic states. rev-vdW-DF2's also tested for a magnet, and the other methods have spin only where it found one. In a bond or a structure the slab's atoms are marked (s) and the layer's (l), and z is from the slab's highest atom under the layer alone. Atoms count as bonded within 1.22 times the sum of their covalent radii plus 0.1 Å, and hollows of different stacking aren't told apart. Wavenumbers are with the slab held still, so by the reduced mass the stretch of a bond to one of its atoms is too low, by up to about half where that atom is much the lighter. The layer is held still too, so the stretch of a heavy atom's bond to one of its light atoms can be several times too low. The layer serves as the surface. Its atoms stay near their places in the lowest arrangement found in which all touch the slab, and none of the slab's moves by over about 1.8 Å. Each energy is taken against that layer alone. Whatever the equation names is added to the whole layer. Whether such a layer would form, or last at a process's temperature, isn't tested here. Each reactant and product is at its lowest found, in a cell of its own with the whole layer.", "the_layer_alone_in_rev-vdW-DF2": {"copies_by_their_bonds": {"Al to 1 Al and 2 Ir": 8, "Al to 2 Al and 1 Ir": 8}, "contacts_of_bonding_length_between_copies": {"Al–Al": 48}}, "search": "The learned potential PET-MAD began 36 scans and 80 guesses with the bonds half made, and refined the lowest. DFT tried 1 of its lowest paths, and a lower one may exist. Moves between sites are taken to be faster than the step.", "known_errors": ["Against 15 barriers of small molecules on Ru, Rh, Ir and NiAl, derived from measurements (three are those of functionals that match molecular beams, one of them RPBE), the mean absolute error was 0.41 eV (46% of the mean size) in rev-vdW-DF2, 0.50 (55%) in r²SCAN+rVV10, 0.35 (39%) in optB88-vdW and 0.16 (18%) in RPBE. On average rev-vdW-DF2 put the 7 from the gas 0.56 eV (77%) too low, the 5 splittings on the surface 0.29 eV (31%) too low and the 3 recombinations 0.28 eV (22%) too high. In rev-vdW-DF2, 29 differences between them of over 0.2 eV (0.87 on average) were 58% off, and 86% had the right sign. So rev-vdW-DF2 missed our pass mark (0.2 eV and 25%, with differences under 50% off and 85% right in sign). RPBE met it. Trends between faces are barely tested. No measured case had a halogen, a precursor or a large ligand, or was on Mo or a silicide.", "In all 26 whole reactions that were checked against tabulated enthalpies (of metal halides, carbonyls and RuO₄), all four methods put the way from the gaseous precursor to the film too far uphill, by a mean 1.6 to 1.9 eV a molecule (47% to 57% of the mean size). Their spread doesn't show this error, and how it's shared among the steps is unknown.", "That check is of clean faces. Among spectators only two values were checked, water's binding among O on Ru and CO's barrier to burning among O on Rh (with 0.44 of a layer, against the measured 0.5), and the mean absolute error was 0.18 eV (20% of the mean size) in rev-vdW-DF2, 0.33 (37%) in r²SCAN+rVV10, 0.18 (21%) in optB88-vdW and 0.27 (30%) in RPBE. These are too few for a pass.", "A lower arrangement may exist. A fragment that is no step's reactant has seldom had such a start.", "Of 161 random states and tops on covered faces, a search twice as long from another seed found one lower by over 0.1 eV for 29 (18%), by 1.12 eV at most, and only a higher one for 25. It found one for 1 of the 2 that had none.", "In 14 random cases with no spin in the narrower cells, VASP's r²SCAN+rVV10 gave the saddles' heights over their two ends within 0.008 eV of this program's on average (1.0% of their mean size), and 0.04 eV at worst."], "outcome": "On the lowest proposed path DFT found no saddle, and its start relaxed straight to the products. The top is no stationary point: DFT relaxed it with its reacting coordinates held where PET-MAD's path was highest, and with springs on any other bond within the adsorbate that was about to part.", "top_above_the_reactants_eV": {"covered": {"r²SCAN+rVV10": 0.24, "optB88-vdW": 0.18, "RPBE": 0.43}, "clean": {"r²SCAN+rVV10": 1.05, "optB88-vdW": 1.0, "RPBE": 1.16}}, "top_above_the_products_eV": {"covered": {"r²SCAN+rVV10": 0.86, "optB88-vdW": 1.05, "RPBE": 1.19}, "clean": {"r²SCAN+rVV10": 0.7, "optB88-vdW": 0.94, "RPBE": 0.91}}, "reaction_energy_eV": {"covered": {"rev-vdW-DF2": -0.76, "r²SCAN+rVV10": -0.62, "optB88-vdW": -0.87, "RPBE": -0.76, "range": "0.25 eV, 33% of their mean size (0.25 eV without RPBE)", "signs": "agree"}, "clean": {"rev-vdW-DF2": 0.19, "r²SCAN+rVV10": 0.35, "optB88-vdW": 0.06, "RPBE": 0.25}}, "rates": {"about": "By transition-state theory, at kT/h over the highest in free energy of the top and the two sides, with no tunnelling, diffusion or count of equivalent paths. Where two fragments meet, a constant is per site, and is to be multiplied by both coverages. The adsorbate's atoms vibrate harmonically on a rigid slab, with imaginary modes and those under 50 cm⁻¹ raised to that, which understates the entropy of what is loosely bound. They leave out the layer's own vibrations and the entropy of its arrangements.", "°C": [200, 300, 400], "forward": {"rev-vdW-DF2_zero_point_change_to_the_top_eV": -0.01, "rev-vdW-DF2_prefactor_over_the_top_at_300_°C_per_s": "1.4e+12", "log10_rate_constant_per_s": {"rev-vdW-DF2": [9.9, 10.3, 10.6], "r²SCAN+rVV10": [9.7, 10.1, 10.5], "optB88-vdW": [10.3, 10.6, 10.9], "RPBE": [7.7, 8.5, 9.1], "range": [2.6, 2.1, 1.8], "range_without_RPBE": [0.6, 0.5, 0.4]}}, "backward": {"rev-vdW-DF2_zero_point_change_to_the_top_eV": -0.01, "rev-vdW-DF2_prefactor_over_the_top_at_300_°C_per_s": "2.5e+12", "log10_rate_constant_per_s": {"rev-vdW-DF2": [2.1, 3.9, 5.2], "r²SCAN+rVV10": [3.4, 5.0, 6.1], "optB88-vdW": [1.3, 3.3, 4.6], "RPBE": [-0.1, 2.1, 3.6], "range": [3.5, 2.9, 2.5], "range_without_RPBE": [2.1, 1.7, 1.5]}}}, "in_rev-vdW-DF2": {"apart": {"IrF*": "Ir to 4 Al", "Ir*": "Ir to 4 Al", "F*": "F to 1 Al"}, "along_the_path": {"top": {"eV_against_the_top_on_the_structures_mesh": 0.0, "parting_Ir1–F2_Å": 2.69, "bonded": "Ir to 4 Al; F to 1 Al"}, "after": {"eV_against_the_top_on_the_structures_mesh": -1.18, "parting_Ir1–F2_Å": 4.58, "bonded": "Ir to 4 Al; F to 1 Al"}}, "at_the_top": {"bonds_to_the_slab_Å": {"Ir1–Al(l)": [2.34, 2.34, 2.35, 2.46], "F2–Al(l)": [1.8]}, "bader_charge_e": "not given, as its basins were doubtful", "work_function_eV": {"the_layer_alone": 4.38, "with_it": 4.46}, "wavenumbers_cm-1": "78i 108 117 136 157 416", "structure_Å": "Ir1 0.00 0.00 3.59; F2 -2.00 1.75 3.97; Al(l) -1.72 1.19 2.28; Al(l) 0.91 1.69 2.25; Al(l) 1.54 -1.10 2.18; Al(l) -1.28 -1.42 2.25"}}, "notes_on_the_results": {"doubts": ["F* moves an atom of the slab or the layer by 0.99 Å, so it doesn't simply lie on the face as that was cut."]}, "run_times": ["a search for a fragment's layers with the learned potential PET-MAD (84 atoms): 885 s on 16 vCPUs (AMD EPYC).", "anneals by molecular dynamics, and relaxations with a learned potential, and not DFT (80 atoms): 128 s on one shared H100.", "relaxations with a learned potential, and not DFT (80 atoms): 1 s on one shared H100.", "rev-vdW-DF2 relaxation of a slab in our DFT code, 4 runs (80 atoms): 39 to 48 s each on 16 vCPUs (AMD EPYC).", "rev-vdW-DF2 single point on a slab in our DFT code, with a search for lower electronic states, 4 runs (80 to 82 atoms): 15 to 429 s each on 16 vCPUs (AMD EPYC, Intel Xeon).", "a search for a fragment's poses with the learned potential PET-MAD (82 atoms): 130 s on 16 vCPUs (Intel Xeon).", "a search for a step's saddles with the learned potential PET-MAD (82 atoms): 1,999 s on 16 vCPUs (AMD EPYC).", "rev-vdW-DF2 search for a saddle and its ends in our DFT code, with the learned potential PET-MAD choosing the steps (82 atoms): 2,139 s on 16 vCPUs (Intel Xeon).", "r²SCAN+rVV10 single point on a slab in our DFT code, with a search for lower electronic states, 2 runs (80 to 82 atoms): 114 to 142 s each on 16 vCPUs (AMD EPYC).", "optB88-vdW single point on a slab in our DFT code, with a search for lower electronic states, 2 runs (80 to 82 atoms): 30 to 39 s each on 16 vCPUs (AMD EPYC).", "RPBE single point on a slab in our DFT code, with a search for lower electronic states, 2 runs (80 to 82 atoms): 28 to 70 s each on 16 vCPUs (AMD EPYC, Intel Xeon).", "rev-vdW-DF2 force constants of an adsorbate by finite differences in our DFT code (82 atoms): 256 s on 16 vCPUs (Intel Xeon)."]}